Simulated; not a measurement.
{"formula": "La2O3", "space_group": "P-3m1", "property": "point defect", "of": {"defect": "interstitial N"}, "method": {"name": "r²SCAN supercell at one k-point, searched from several starting structures in PBEsol, corrected for its size, and set against HSE06's band edges, with the energies of the states that are stable or nearly so from a larger supercell of 120 atoms", "program": "VASP 6.6.1, with our DFT code for the band edges and the permittivity, and pydefect 0.10.1 for the correction", "known_error": "This sort of defect wasn't checked systematically, but donors' levels deeper than 0.1 eV were 0.4 eV from measured ones on average, and anion vacancies' 0.6 eV; formation energies were 0.5 eV off for Schottky and Frenkel pairs, nearly all in halides, and a like calculation of neutral oxygen vacancies was 0.8 eV off; those tests had no larger supercell."}, "notes": ["Charges from +3 to −3 were calculated, in a supercell of 60 atoms whose images lie 10.0 Å apart. There, at one mean-value k-point, away from Γ, VASP relaxed 30 defect structures with PBEsol, and then, with r²SCAN, the best at each charge that the defect held. A relaxation stops, often at its first step in the second functional, once it is predicted to gain under 4 meV more in the first or 8 meV in the second, and that gain is counted. One that runs out of steps may have up to 50 meV left. The size correction (after Kumagai and Oba) uses a static permittivity of 26 to 27 by axis.", "The remaining notes are on the crystal's structure and ground state.", "The gap in r²SCAN is typically 20 to 30% too narrow, by our tests."], "caution": "Some of these results are doubtful; see the notes after them.", "structure": {"cell": {"a": 3.935, "c": 6.126}, "sites": [["La", "2d", "1/3", "2/3", 0.2461], ["O", "1a", 0, 0, 0], ["O", "2d", "1/3", "2/3", 0.6461]], "relaxed_in": "r²SCAN", "starting_structure": "a calculated one from the Materials Project"}, "values": {"host_band_gap_eV": 5.29, "stable_charges": [3, 2, 1, 0, -1, -3], "further_charges_may_be_stable": true, "transition_levels": [{"charges": "+3/+2", "above_valence_band_eV": 1.13, "below_conduction_band_eV": 4.16}, {"charges": "+2/+1", "above_valence_band_eV": 1.65, "below_conduction_band_eV": 3.63}, {"charges": "+1/0", "above_valence_band_eV": 2.13, "below_conduction_band_eV": 3.15}, {"charges": "0/-1", "above_valence_band_eV": 2.46, "below_conduction_band_eV": 2.83}, {"charges": "-1/-3", "above_valence_band_eV": 3.54, "below_conduction_band_eV": 1.74}], "formation_energy_with_fermi_level_at_valence_band_top_eV": {"+3": -0.38, "+2": 0.75, "+1": 2.4, "0": 4.54, "-1": 7.0, "-2": 10.88, "-3": 14.09}, "formation_energy_with_fermi_level_in_mid_gap_eV": 4.35, "growth_for_these_energies": {"favours_the_defect": "most", "chemical_potentials_from_elements_at_0_K_eV": {"N": -1.03}, "in_equilibrium_with": ["N₂ gas at 1000 K and 1 bar"]}, "unpaired_electrons": {"+3": 0, "+2": 1, "+1": 2, "0": 1, "-1": 0, "-3": 0}, "capture_of_a_carrier": {"charge_before": 0, "captures": "electron", "zero_phonon_line_eV": 2.83, "relaxation_energy_eV": 1.24, "mean_phonon_energy_meV": 82, "huang_rhys_factor": null, "classical_barrier_to_nonradiative_capture_eV": 0.51, "emission_peak_if_radiative_eV": 1.59, "emission_width_at_300_K_eV": 0.78}}, "ground_state": {"method": "r²SCAN", "program": "our DFT code", "energy_above_hull_meV_per_atom": 0, "magnetic_order": "none"}, "notes_on_the_results": {"notes": ["Aligned by the mean electrostatic potential, HSE06's valence-band top lies 0.69 eV below r²SCAN's, and its conduction-band bottom 0.36 eV above r²SCAN's, whose gap is 4.24 eV with the supercell's settings. Unless it is said below, a deep level stays put while those edges move, so its depth changes by that edge's shift.", "With r²SCAN, VASP also relaxed the states that are stable or nearly so in a larger supercell, of 120 atoms whose images lie 13.6 Å apart, and corrected them likewise. That changed their energies by −0.21 eV at +3, −0.16 eV at +2, +0.07 eV at +1, +0.04 eV at 0, −0.10 eV at −1, −0.07 eV at −2 and −0.15 eV at −3. The results include those changes, while the structures, the relaxation that follows a capture and any other state's energy are the first cell's. Counting from the valence-band top, the first cell alone gave (+3/+2) at 1.09 eV; (+2/+1) at 1.42 eV; (+1/0) at 2.17 eV; (0/−1) at 2.60 eV; (−1/−3) at 3.57 eV. A still larger cell might move (+2/+1), (0/−1) and the formation energy by up to as much again, either way.", "The level (−1/−3) takes more than one electron at once (negative U), and there the charge −2 lies 0.34 eV higher.", "At a charge of −3, it has 6 La at 2.54 Å and 8 O at 2.71 to 3.08 Å. At a charge of −1, it has 1 O at 1.40 Å, and one O atom has moved 0.8 Å away from it. At a charge of 0, with one unpaired electron and 83% of the atoms' spin on one N and one O, it has 1 O at 1.34 Å, and one O atom has moved 0.7 Å away from it. At a charge of +1, with two unpaired electrons and 85% of the atoms' spin on one N and one O, it has 1 O at 1.26 Å. At a charge of +2, with one unpaired electron and 52% of the atoms' spin on one N, it has 2 O at 1.38 Å.", "From its element at 0 K, whatever else that would form, it costs 1.03 eV less.", "At a charge of 0 the defect can capture an electron from the conduction-band bottom, which frees 2.83 eV. The atoms then move, by 5.3 amu^½ Å in mass-weighted distance, and give 1.24 eV to phonons, so the emission peaks at 1.59 eV. Of that relaxation, 0.36 eV is the correction for the cell's size, mostly for the ions' polarisation beyond it. The motion and its forces are only those within the cell. By the forces that set off that motion, the phonons' mean energy is 82 meV, and so the Huang–Rhys factor is 15. That makes the band 0.75 eV wide at half its height in the cold, and 0.78 eV at 300 K. The two states' parabolas cross 0.51 eV up, which is the classical barrier to capture without light. Any error in HSE06's gap passes into these energies. Stiff modes rule the phonons' mean energy, and far softer ones the atoms' motion, so that Huang–Rhys factor can't be trusted. In our tests in GaN, this method's emission peaks were 0.15 to 0.9 eV too low.", "Much of the conduction-band bottom lies on La, whose 4f levels r²SCAN misplaces, so the defect's levels are less sure than usual. The search stops at a charge of +3, though the defect has more electrons to lose. So a level may be missing, and the formation energy too high where the Fermi level is low.", "N₂ is taken as no richer than at 1000 K and 1 bar, and all else is at 0 K. With the Fermi level less than 0.13 eV above the valence-band top, or less than 0.59 eV below the conduction-band bottom, its energy is below zero, so it would form until it had pushed the Fermi level back.", "Its structure at a charge of +3 isn't described here, and may differ by bonds that are broken or made. Each charge's spin was chosen at a k-point that splits degenerate levels, and in PBEsol unless another came close there, so a higher one may be the true one. Only its likeliest places were calculated, so a lower one may have been missed. Only the nearest neighbours are listed, so longer bonds may be left out. HSE06 often makes so wide a gap too narrow, by a few tenths of an eV or, in the widest, by over 2 eV, so levels may lie further from one edge or both than is given, and one just inside the true gap may be missed. The edges' error also passes into the formation energies of charged states, and of those with a shallow or localised carrier.", "The functionals r²SCAN and HSE06 agree that this defect can turn positive (a donor level) or negative (an acceptor level), and that it is stable at a charge of +3, +2, +1, 0, −1 and −3. A level counts here however deep it is, and needn't dope the crystal. Further charges may be stable in each. Of the levels that can be compared, (−1/−3) differs most: r²SCAN and HSE06 put it 67% and 69% of the way up their gaps, and differ by 2% of the gap. These results aren't independent: the hybrid starts from r²SCAN's structures and spins and tries no other charge, and r²SCAN takes HSE06's band edges. The defect wasn't calculated in DD-RSH-CAM."]}, "run_times": {"this_property": ["Our DFT code, r²SCAN single point (5 atoms, 144 k-points): 5 s on 4 vCPUs (AMD EPYC).", "Our DFT code, HSE06 single point with band energies (5 atoms, 75 k-points, bands at 7 k-points): 27 s on 16 vCPUs (AMD EPYC).", "Our DFT code, r²SCAN single point with band energies (5 atoms, 288 k-points, bands at 4 k-points): 5 s on 4 vCPUs (AMD EPYC).", "Our DFT code, r²SCAN DFPT Γ-point phonons, permittivity and Born charges with their ground state (5 atoms, 144 k-points, further k-points of its own for the field's response): 17 s on 4 vCPUs (AMD EPYC).", "pydefect, finite-size charge corrections, 42 runs: 1 to 4 s each on 4 vCPUs, summing to 97 s.", "Its runs, timed or not, include those on the perfect crystal, and any on an element, but not those behind its hull of competing phases."]}}